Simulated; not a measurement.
{"formula": "MgPd2Ga", "space_group": "Cmcm", "property": "optical response and colour of a metal", "method": {"name": "r²SCAN", "program": "dft", "known_error": "In our tests on 21 metals, its reflectance near 633 nm missed the measured one by 4 percentage points in the median, but by 19 to 28 in copper, TiN and AuAl₂, and in an earlier test by 38 in VN."}, "notes": ["The spectrum is that of independent particles, without local fields or spin–orbit coupling. The free electrons' damping isn't calculated, but taken as 0.1 eV. The transitions between bands are smeared by 0.1 eV, and their lifetimes, which would smooth peaks and dips, are left out.", "A reflectance is a flat surface's at normal incidence, and the colour is that of its mirror reflection in daylight. They and ε are means over polarisations. The film is free-standing and has that mean ε, and the sunlight is AM1.5G. The sphere is far smaller than the wavelength, and a value for a range is a mean over photon energy.", "The lowest plasmon is taken as the first energy at which ε₁ rises through zero with an ε₂ under 2, or under 5 if that zero is sharp. The strongest peak of energy loss can lie far higher. Over 8 eV ε₁ often grazes zero, so the plasmon can be many eV wide, and another zero could have counted. Its energy hasn't been tested against measurement."], "structure": {"cell": {"a": 6.185, "b": 8.798, "c": 4.399}, "sites": [["Mg", "4c", 0, 0.1252, 0.25], ["Pd", "8g", 0.2373, 0.3807, 0.25], ["Ga", "4c", 0, 0.638, 0.25]], "relaxed_in": "r²SCAN", "starting_structure": "a calculated one from the Alexandria database"}, "values": {"unscreened_plasma_energy_of_free_electrons_eV": 7.13, "least_unscreened_plasma_energy_over_polarisations_eV": 6.9, "polarisation_of_plasmon_and_onset": "none, as they are those of the mean ε", "lowest_plasmon_eV": 12.57, "interband_onset_eV": null, "reflectance_percent": {"450 nm": 36, "550 nm": 53, "633 nm": 73, "650 nm": 76}, "permittivity_at_633_nm": {"ε1": -8.0, "ε2": 4.7}, "interband_ε2": {"0.5 eV": 60, "0.75 eV": 20, "1 eV": 8.7, "1.25 eV": 4.8, "1.5 eV": 3.3, "2 eV": 4.1, "3 eV": 6.5, "5 eV": 6.7}, "plasmonic_quality_−ε1/ε2_at_633_nm": 1.7, "colour_CIELAB": {"L*": 79, "a*": 9, "b*": 21, "C*": 23}, "sunlight_absorbed_by_an_opaque_piece_percent": 26, "daylight_through_a_10_nm_film_percent": 56, "width_of_hyperbolic_range_eV": 0.0, "absorption_of_a_small_sphere_in_water_um2_per_um3": {"400 to 700 nm": 36, "700 to 1350 nm": 2.1}, "mean_interband_ε2_from_800_to_2500_nm": 15}, "ground_state": {"method": "r²SCAN", "program": "dft", "energy_above_hull_meV_per_atom": 6, "magnetic_order": "none"}, "notes_on_the_results": {"notes": ["The free electrons' plasma energy is 7.13 eV (6.9 along a, 7.1 along b and 7.4 along c). The mean ε₁ first rises through zero at 2.83 eV, but with an ε₂ of 6.3 that is too damped to count as a plasmon. The lowest zero that is sharp, or has little loss, is the plasmon at 12.57 eV.", "Up to 8 eV, the mean ε₂ of the transitions between bands has a local peak of 7.8 at 3.6 eV. It is already over 1 at 0.3 eV, the lowest energy that is looked at, so no onset is given. A clear window, in which it stays under 1 just above the plasmon, is looked for only where the plasmon lies under 5 eV.", "Between 0.5 and 5 eV, a small sphere of it in water absorbs with its most prominent peak at 2.28 eV, where its cross-section for each volume is 47 μm² per μm³ and ε is −3.2 + 4.9i for the polarisation that absorbs most. By 5 eV that cross-section has risen further, to 67. The sphere's plasmon needs ε₁ near −3.5 and a small ε₂.", "From 6.57 eV to 8 eV, the highest that is looked at, ε₁ is negative for one polarisation and positive for another, and that is the widest of several such stretches. But to count as hyperbolic it has to be larger in size than ε₂ in both, and no such range is 0.05 eV wide. Within that stretch it comes nearest at 7.00 eV, where ε is 0.15 + 4.2i along a, −0.34 + 4.2i along b and 0.34 + 4.2i along c.", "The remaining notes are on the crystal's structure and ground state.", "The crystal lies 6 meV per atom above another structure of this formula, one from the Materials Project in space group Fm-3m."]}, "run_times": {"this_property": ["r²SCAN single point with independent-particle optics (8 atoms, 490 k-points, 245-point k-mesh for the optics, 119 bands, k·p interpolation between the k-points): 2.5 min on 4 vCPUs (Intel Xeon)."]}}